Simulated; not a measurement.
{"series": "Loss of an alkene from X in ScX3, in the gas", "what_changes": "the ligand X", "about": "These values are gathered from the members' own records, and the series may have further members that aren't given here. A pair of members is compared in the methods that have both. The methods disagree on it if two put it in opposite orders, each by more than any stated margin, and it's otherwise too close to tell if one is within that margin. Signs are counted likewise. A percentage is null where the mean size is within the margin. Agreement between methods doesn't show that they're right.", "quantities": [{"quantity": "the reaction's enthalpy at 298 K, in kJ/mol", "methods_and_checks": ["Single points, in Gaussian bases, on PBE0-D3(BJ) structures, with shared vibrational and spin–orbit terms. CCSD(T) is in a triple-zeta basis, with MP2's correction to quadruple zeta. A member may never have been made. The check that follows covers only the members that are marked as within it. On 16 measured enthalpies of reductive elimination (of H2, CH4, SiH4 or a halogen, mostly from groups 13 and 14), ωB97M-V is off by a mean of 11 kJ/mol (3.7%), and passes the marks that were set beforehand."], "members": [{"member": "Sc(NEtMe)3 (X = NEtMe, ethylmethylamido)", "ωB97M-V": 81.1, "PBE0-D3(BJ)": 95.5, "r²SCAN-D4": 85.6, "ωB97M(2)": 85.2, "CCSD(T)": 82.8}, {"member": "Sc(NiPr2)3 (X = NiPr2, diisopropylamido)", "ωB97M-V": 68.3, "PBE0-D3(BJ)": 76.9, "r²SCAN-D4": 66.6, "ωB97M(2)": 68.5}, {"member": "Sc(OEt)3 (X = OEt, ethoxo)", "ωB97M-V": 58.7, "PBE0-D3(BJ)": 74.4, "r²SCAN-D4": 68.3, "ωB97M(2)": 61.5, "CCSD(T)": 56.5}, {"member": "Sc(OiPr)3 (X = OiPr, isopropoxo)", "ωB97M-V": 63.8, "PBE0-D3(BJ)": 75.2, "r²SCAN-D4": 70.9, "ωB97M(2)": 67.8, "CCSD(T)": 64.3}, {"member": "Sc(OtBu)3 (X = OtBu, tert-butoxo)", "ωB97M-V": 67.3, "PBE0-D3(BJ)": 74.1, "r²SCAN-D4": 71.5, "ωB97M(2)": 72.0, "CCSD(T)": 69.9}], "agreement": {"margin": 4.0, "all methods": {"on_each_member's_sign": {"agree": 5, "disagree": 0}, "on_each_pair's_order": {"agree": 4, "disagree": 1, "too_close_to_tell": 5}}, "PBE0-D3(BJ) against ωB97M-V": {"on_each_member's_sign": {"agree": 5, "disagree": 0}, "on_each_pair's_order": {"agree": 4, "disagree": 0, "too_close_to_tell": 6}, "mean_difference": 11.4, "mean_absolute_difference_as_percent_of_the_mean_size": 16.8, "mean_absolute_difference_in_changes_between_members_as_percent_of_their_mean_size": 47.9}, "r²SCAN-D4 against ωB97M-V": {"on_each_member's_sign": {"agree": 5, "disagree": 0}, "on_each_pair's_order": {"agree": 4, "disagree": 1, "too_close_to_tell": 5}, "mean_difference": 4.74, "mean_absolute_difference_as_percent_of_the_mean_size": 8.0, "mean_absolute_difference_in_changes_between_members_as_percent_of_their_mean_size": 51.7}, "ωB97M(2) against ωB97M-V": {"on_each_member's_sign": {"agree": 5, "disagree": 0}, "on_each_pair's_order": {"agree": 7, "disagree": 0, "too_close_to_tell": 3}, "mean_difference": 3.16, "mean_absolute_difference_as_percent_of_the_mean_size": 4.7, "mean_absolute_difference_in_changes_between_members_as_percent_of_their_mean_size": 20.9}, "CCSD(T) against ωB97M-V": {"on_each_member's_sign": {"agree": 4, "disagree": 0}, "on_each_pair's_order": {"agree": 5, "disagree": 0, "too_close_to_tell": 1}, "mean_difference": 0.65, "mean_absolute_difference_as_percent_of_the_mean_size": 2.6, "mean_absolute_difference_in_changes_between_members_as_percent_of_their_mean_size": 22.1}}}, {"quantity": "the saddle point's enthalpy over the separate reactants at 298 K, in kJ/mol", "methods_and_checks": ["Single points, in Gaussian bases, on PBE0-D3(BJ) structures, with shared vibrational and spin–orbit terms. CCSD(T) is in a triple-zeta basis, with MP2's correction to quadruple zeta. A member may never have been made. The check that follows covers only the members that are marked as within it. A check on 9 measured activation energies (of β-hydride elimination from alkyls of B, Al and Ga, and of the decay of SiH4, Si2H6 and GeH4) missed its marks, as only 5 gave a saddle in PBE0. With ωB97M-V added for such saddles, 9 of the same cases give one, and ωB97M-V is off by a mean of 10 kJ/mol (6.3%), and most on Si2H6, whose saddle lies under its products. Its changes between like molecules are 83% off, and too few are clear for a verdict."], "members": [{"member": "Sc(OEt)3 (X = OEt, ethoxo)", "ωB97M-V": 276.7, "PBE0-D3(BJ)": 273.5, "r²SCAN-D4": 262.4, "ωB97M(2)": 279.0, "CCSD(T)": 282.2}, {"member": "Sc(OiPr)3 (X = OiPr, isopropoxo)", "ωB97M-V": 273.7, "PBE0-D3(BJ)": 268.2, "r²SCAN-D4": 253.5, "ωB97M(2)": 275.6, "CCSD(T)": 280.0}, {"member": "Sc(OtBu)3 (X = OtBu, tert-butoxo)", "ωB97M-V": 267.5, "PBE0-D3(BJ)": 259.6, "r²SCAN-D4": 242.5, "ωB97M(2)": 269.1, "CCSD(T)": 275.9}], "agreement": {"margin": 4.0, "all methods": {"on_each_member's_sign": {"agree": 3, "disagree": 0}, "on_each_pair's_order": {"agree": 2, "disagree": 0, "too_close_to_tell": 1}}, "PBE0-D3(BJ) against ωB97M-V": {"on_each_member's_sign": {"agree": 3, "disagree": 0}, "on_each_pair's_order": {"agree": 2, "disagree": 0, "too_close_to_tell": 1}, "mean_difference": -5.53, "mean_absolute_difference_as_percent_of_the_mean_size": 2.0, "mean_absolute_difference_in_changes_between_members_as_percent_of_their_mean_size": 51.1}, "r²SCAN-D4 against ωB97M-V": {"on_each_member's_sign": {"agree": 3, "disagree": 0}, "on_each_pair's_order": {"agree": 2, "disagree": 0, "too_close_to_tell": 1}, "mean_difference": -19.8, "mean_absolute_difference_as_percent_of_the_mean_size": 7.3, "mean_absolute_difference_in_changes_between_members_as_percent_of_their_mean_size": 116.3}, "ωB97M(2) against ωB97M-V": {"on_each_member's_sign": {"agree": 3, "disagree": 0}, "on_each_pair's_order": {"agree": 2, "disagree": 0, "too_close_to_tell": 1}, "mean_difference": 1.93, "mean_absolute_difference_as_percent_of_the_mean_size": 0.7, "mean_absolute_difference_in_changes_between_members_as_percent_of_their_mean_size": 7.6}, "CCSD(T) against ωB97M-V": {"on_each_member's_sign": {"agree": 3, "disagree": 0}, "on_each_pair's_order": {"agree": 2, "disagree": 0, "too_close_to_tell": 1}, "mean_difference": 6.73, "mean_absolute_difference_as_percent_of_the_mean_size": 2.5, "mean_absolute_difference_in_changes_between_members_as_percent_of_their_mean_size": 31.5}}}]}